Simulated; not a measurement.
{"formula": "Tl6OsF12", "space_group": "P-1", "property": "Bader charges", "method": {"name": "r²SCAN, with Bader's analysis of the density", "program": "our DFT code", "known_error": "In our tests on over 100 crystals, our DFT code's and VASP's mean charges of an element differed by 0.01 e in the median, and by about 0.3 e at most, in perchlorates, where our DFT code's match a calculation with all the electrons."}, "notes": ["Sites are numbered by element in the order of the structure's list, and are given only where an element's atoms differ by 0.05 e or more.", "A Bader charge is not an oxidation state: in a salt it's usually smaller, and in an alloy it also counts how the atoms share the space.", "Our own script averages the atoms' charges, and gives any maximum of the density on a bond between two like atoms of a non-metal or metalloid to those atoms.", "The values leave out spin–orbit coupling.", "The remaining notes are on the crystal's structure and ground state.", "With spin–orbit coupling a gap in r²SCAN is usually too narrow, so it needn't be nearer the real one than the gap without.", "The magnetic orders were compared without spin–orbit coupling, which is strong on Os, and can change which is lowest.", "r²SCAN can choose the wrong magnetic order, or give one to a crystal that really has none."], "caution": "The crystal's structure or ground state is in some doubt; see the notes after the results.", "structure": {"cell": {"a": 6.879, "b": 7.622, "c": 14.944, "alpha": 97.96, "beta": 103.24, "gamma": 97.31}, "sites": [["Tl", "2i", 0.0639, 0.3121, 0.333], ["Tl", "2i", 0.1479, 0.33, 0.8318], ["Tl", "2i", 0.163, 0.8278, 0.4341], ["Tl", "2i", 0.2033, 0.8728, 0.9458], ["Tl", "2i", 0.3001, 0.4907, 0.0942], ["Tl", "2i", 0.3892, 0.3429, 0.5914], ["Os", "2i", 0.4533, 0.0857, 0.2687], ["F", "2i", 0.0046, 0.2956, 0.9685], ["F", "2i", 0.0198, 0.3705, 0.1951], ["F", "2i", 0.0443, 0.1611, 0.4434], ["F", "2i", 0.1167, 0.477, 0.6486], ["F", "2i", 0.1678, 0.0412, 0.2736], ["F", "2i", 0.2601, 0.8743, 0.7355], ["F", "2i", 0.2755, 0.5011, 0.4508], ["F", "2i", 0.3495, 0.5971, 0.9452], ["F", "2i", 0.3727, 0.1073, 0.1417], ["F", "2i", 0.4122, 0.3345, 0.3063], ["F", "2i", 0.4712, 0.9309, 0.6014], ["F", "2i", 0.479, 0.8356, 0.2362]], "relaxed_in": "r²SCAN", "starting_structure": "a calculated one from the Alexandria database"}, "values": {"mean_charges_e": {"Tl": 1.03, "Os": 2.38, "F": -0.71}, "charges_of_unlike_sites_e": {"Tl1": 1.86, "Tl2": 0.84, "Tl3": 0.88, "Tl4": 0.85, "Tl5": 0.87, "Tl6": 0.89, "F1": -0.8, "F2": -0.72, "F3": -0.73, "F4": -0.75, "F5": -0.66, "F6": -0.68, "F7": -0.74, "F8": -0.79, "F9": -0.64, "F10": -0.68, "F11": -0.68, "F12": -0.68}, "mean_basin_volumes_Å3": {"Tl": 28.5, "Os": 12.3, "F": 15.6}}, "ground_state": {"method": "r²SCAN", "program": "our DFT code", "energy_above_hull_meV_per_atom": 56, "magnetic_order": "ferromagnetic", "kind_of_order_is_decided_in_this_method": false}, "notes_on_the_results": {"notes": ["The remaining notes are on the crystal's structure and ground state.", "The crystal's relaxation began in space group R-3 with 19 atoms in the primitive cell, and didn't keep that symmetry.", "The magnetic order is undecided, since the lowest states are too close to rank with confidence.", "The ground state's band edges weren't searched for again with spin–orbit coupling, so its gap with that may be too wide.", "Without a U, the gap in r²SCAN of a compound with moments on an open d shell can be several times too narrow."]}, "run_times": {"this_property": ["Our DFT code, r²SCAN single point with Bader charges (76 atoms, 128 k-points, spin-polarised): 39 min on 32 vCPUs (Intel Xeon)."]}}